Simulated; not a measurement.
{"series": "SiClOCH(CH2N(CH3)2)(CH3)* → dmap* + SiCl* (dmap is 1-dimethylamino-2-propoxide, C5H12NO), on the clean faces of conductors", "what_changes": "the face", "about": "These values are gathered from the members' own records, and the series may have further members that aren't given here. A pair of members is compared in the methods that have both. The methods disagree on it if two put it in opposite orders, each by more than any stated margin, and it's otherwise too close to tell if one is within that margin. Signs are counted likewise. A percentage is null where the mean size is within the margin. Agreement between methods doesn't show that they're right.", "quantities": [{"quantity": "the reaction's energy, in eV", "methods_and_checks": ["Plane-wave PAW DFT. rev-vdW-DF2 made the structures and vibrations, from starts that learned potentials proposed, and r²SCAN+rVV10, optB88-vdW and RPBE are single points on those structures. optB88-vdW is close kin to rev-vdW-DF2, so their agreement shows little, and RPBE has no dispersion, so it binds large fragments too weakly. A star marks what is adsorbed. Each fragment is alone in its cell on a clean face, where a film that grows is crowded and rough. Energies are electronic, with no zero-point energy unless they say so. Against 9 binding energies of H, O and small molecules on Ru, Rh and Ir, derived from measurements, the mean absolute error was 0.33 eV (29% of the mean size) in rev-vdW-DF2, 0.49 (43%) in r²SCAN+rVV10, 0.33 (29%) in optB88-vdW and 0.29 (25%) in RPBE. In rev-vdW-DF2, all of them were too strong. RPBE's error is mostly that of NH₃ and two alkanes, which it binds too weakly or not at all. In rev-vdW-DF2, 7 differences between them of over 0.2 eV (0.61 on average) were 25% off, and 100% had the right sign. So rev-vdW-DF2 missed our pass mark (0.2 eV and 25%, with differences under 50% off and 85% right in sign). Trends between faces are barely tested. No measured case had a halogen, a precursor or a large ligand, or was on Mo or a compound."], "members": [{"member": "NiSi(010)", "rev-vdW-DF2": -0.46, "r²SCAN+rVV10": -0.48, "optB88-vdW": -0.41, "RPBE": -0.6}, {"member": "NiSi(111)", "rev-vdW-DF2": -0.53, "r²SCAN+rVV10": -0.65, "optB88-vdW": -0.45, "RPBE": -0.61}, {"member": "NiSi₂(111)", "rev-vdW-DF2": -0.21, "r²SCAN+rVV10": -0.21, "optB88-vdW": -0.23, "RPBE": -0.41}, {"member": "δ-Ni₂Si(100)", "rev-vdW-DF2": 0.42, "r²SCAN+rVV10": 0.45, "optB88-vdW": 0.5, "RPBE": 0.3}], "agreement": {"margin": 0.05, "all methods but RPBE": {"on_each_member's_sign": {"agree": 4, "disagree": 0}, "on_each_pair's_order": {"agree": 5, "disagree": 0, "too_close_to_tell": 1}}, "all methods": {"on_each_member's_sign": {"agree": 4, "disagree": 0}, "on_each_pair's_order": {"agree": 5, "disagree": 0, "too_close_to_tell": 1}}, "r²SCAN+rVV10 against rev-vdW-DF2": {"on_each_member's_sign": {"agree": 4, "disagree": 0}, "on_each_pair's_order": {"agree": 6, "disagree": 0}, "mean_difference": -0.0275, "mean_absolute_difference_as_percent_of_the_mean_size": 10.5, "mean_absolute_difference_in_changes_between_members_as_percent_of_their_mean_size": 15.2}, "optB88-vdW against rev-vdW-DF2": {"on_each_member's_sign": {"agree": 4, "disagree": 0}, "on_each_pair's_order": {"agree": 5, "disagree": 0, "too_close_to_tell": 1}, "mean_difference": 0.0475, "mean_absolute_difference_as_percent_of_the_mean_size": 14.2, "mean_absolute_difference_in_changes_between_members_as_percent_of_their_mean_size": 10.6}, "RPBE against rev-vdW-DF2": {"on_each_member's_sign": {"agree": 4, "disagree": 0}, "on_each_pair's_order": {"agree": 5, "disagree": 0, "too_close_to_tell": 1}, "mean_difference": -0.135, "mean_absolute_difference_as_percent_of_the_mean_size": 33.3, "mean_absolute_difference_in_changes_between_members_as_percent_of_their_mean_size": 12.3}}}, {"quantity": "the barrier, as the rise from the reactants to the highest of them, the top and the products, in eV", "methods_and_checks": ["Plane-wave PAW DFT. rev-vdW-DF2 made the structures and vibrations, from starts that learned potentials proposed, and r²SCAN+rVV10, optB88-vdW and RPBE are single points on those structures. optB88-vdW is close kin to rev-vdW-DF2, so their agreement shows little, and RPBE has no dispersion, so it binds large fragments too weakly. A star marks what is adsorbed. Each fragment is alone in its cell on a clean face, where a film that grows is crowded and rough. Energies are electronic, with no zero-point energy unless they say so. Against 15 barriers of small molecules on Ru, Rh, Ir and NiAl, derived from measurements (three are those of functionals that match molecular beams, one of them RPBE), the mean absolute error was 0.41 eV (46% of the mean size) in rev-vdW-DF2, 0.50 (55%) in r²SCAN+rVV10, 0.35 (39%) in optB88-vdW and 0.16 (18%) in RPBE. On average rev-vdW-DF2 put the 7 from the gas 0.56 eV (77%) too low, the 5 splittings on the surface 0.29 eV (31%) too low and the 3 recombinations 0.28 eV (22%) too high. In rev-vdW-DF2, 29 differences between them of over 0.2 eV (0.87 on average) were 58% off, and 86% had the right sign. So rev-vdW-DF2 missed our pass mark (0.2 eV and 25%, with differences under 50% off and 85% right in sign). RPBE met it. Trends between faces are barely tested. No measured case had a halogen, a precursor or a large ligand, or was on Mo or a silicide."]}]}